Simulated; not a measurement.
{"material": "amorphous Hf₄₉Si₂₆La₂₅ oxide", "nominal_atomic_percent": {"Hf": 17.04, "La": 8.7, "O": 65.22, "Si": 9.04}, "how_its_cells_were_made": "The learned potential PET-MAD-S 1.6 cooled 6 melts of about 100 atoms (starting temperature 4400 to 4500 K) at 96 to 99 K/ps, with its pressure corrected to DFT's, to 45% of their starting temperature, and then to 300 K in a few ps. VASP, in r²SCAN+rVV10 without spin, then relaxed each glass's atoms and volume at 0 K. Springs kept the hot anions from pairing. So fast a quench leaves more disorder than a real glass has, and the composition may really crystallise or unmix.", "cell": "Number 6 of 6. One cell's values scatter about the glass's.", "atoms_in_the_cell": {"Hf": 17, "La": 8, "O": 64, "Si": 9}, "structure": {"method": "A learned potential's quench, last relaxed in r²SCAN+rVV10 by our DFT code.", "cubic_cell_side_angstrom": 10.875, "positions_angstrom": {"Hf": [[0.94, 3.29, 7.54], [3.56, 3.16, 0.5], [6.53, 2.03, 1.6], [6.97, 10.07, 3.21], [7.8, 8.72, 6.77], [5.32, 2.1, 4.88], [10.68, 8.26, 1.99], [4.94, 10.08, 6.48], [6.18, 5.48, 0.08], [5.39, 7.42, 8.5], [2.52, 0.29, 9.29], [6.83, 5.65, 6.22], [0.83, 0.81, 1.88], [9.55, 4.33, 1.92], [1.79, 3.05, 3.9], [10.16, 10.75, 8.08], [8.28, 2.55, 9.91]], "La": [[9.26, 6.21, 9.14], [2.39, 5.83, 9.1], [3.56, 7.87, 1.29], [7.76, 9.63, 10.46], [1.96, 10.27, 5.1], [5.06, 3.25, 8.25], [10.57, 6.04, 5.5], [4.98, 5.13, 3.36]], "O": [[0.78, 4.68, 3.19], [0.08, 5.58, 0.93], [5.88, 1.2, 6.82], [6.8, 3.38, 3.55], [7.36, 0.12, 1.4], [3.61, 6.2, 4.79], [0.82, 3.5, 5.62], [3.59, 1.92, 9.66], [6.99, 6.36, 4.11], [6.13, 9.37, 8.17], [1.43, 7.14, 2.64], [1.78, 3.77, 10.34], [0.94, 1.22, 7.94], [8.47, 6.67, 7.02], [4.5, 1.39, 1.3], [8.26, 2.95, 1.11], [9.43, 3.33, 3.6], [9.75, 8.2, 10.85], [4.0, 0.6, 5.28], [10.61, 10.44, 6.02], [8.43, 4.52, 5.57], [7.8, 4.57, 10.0], [10.51, 10.21, 1.51], [1.18, 1.23, 10.7], [6.05, 1.0, 3.4], [2.84, 5.28, 1.48], [9.11, 8.95, 8.37], [8.29, 0.05, 7.05], [7.83, 5.6, 1.64], [6.88, 7.23, 9.97], [9.56, 6.59, 3.1], [5.71, 3.93, 5.89], [0.7, 9.84, 9.29], [4.06, 7.29, 9.99], [2.54, 10.6, 2.3], [8.79, 10.63, 3.87], [6.02, 5.5, 8.09], [9.07, 0.63, 9.6], [4.48, 4.59, 10.08], [3.76, 8.77, 5.43], [7.8, 1.97, 5.35], [7.78, 2.6, 7.91], [0.09, 5.1, 7.69], [5.39, 3.79, 1.35], [1.5, 7.49, 5.86], [0.92, 1.27, 3.85], [10.37, 3.09, 9.44], [3.33, 10.35, 7.7], [3.51, 10.2, 10.83], [3.76, 3.12, 4.18], [7.79, 8.32, 2.32], [2.77, 3.9, 7.71], [6.47, 1.94, 10.35], [2.26, 2.58, 1.95], [5.42, 6.57, 1.57], [10.72, 2.75, 1.19], [6.56, 9.76, 5.24], [0.54, 7.24, 9.09], [0.18, 9.2, 3.8], [3.62, 7.01, 7.39], [9.12, 8.43, 5.29], [5.0, 9.7, 2.1], [6.12, 7.54, 6.5], [1.3, 8.33, 0.5]], "Si": [[1.35, 5.64, 2.0], [8.13, 3.33, 4.52], [7.52, 1.43, 6.85], [3.94, 10.77, 1.45], [0.57, 2.76, 10.61], [9.83, 9.77, 4.73], [7.92, 6.77, 2.83], [3.11, 7.29, 5.85], [0.34, 8.47, 10.09]]}}, "density": {"method": "The volume that VASP's r²SCAN+rVV10 gave after the learned potential's quench.", "known_error": "It was 4% from the measured density (root mean square) in 45 oxide glasses and dense films.", "g_per_cm3": 7.0}, "thermal_conductivity": {"method": "Calculated by the harmonic theory of Allen and Feldman, in r²SCAN+rVV10 without spin, by our plane-wave PAW DFT code. That relaxed the cell's atoms again at its volume, to 0.003 eV/Å, and found its force constants by perturbation theory, at 500 eV and Γ. They were interpolated to 4×4×4 wavevectors, with the long-ranged forces of the Born charges. A mode's diffusivity sums its couplings to the others by the heat flux, and we gave that sum's delta function a Gaussian's standard deviation of 1.2 meV, which is four spacings of the lower half of the modes. The modes have Bose–Einstein statistics, and the structure is frozen at every temperature. Anharmonicity, the long free paths of sound waves, any electrons' heat and a film's interfaces are left out.", "known_error": "It usually reads low, and it failed its check on films. For about 55 bulk oxide glasses at room temperature, it gave a median 0.8 of the measured value, and 0.65 to 1.1 for eight in ten. About a quarter of those were measured as diffusivities, which we multiplied by our own heat capacities. For 19 oxide and nitride films the median was 0.8 too, but that range was 0.5 to 1.6, and it predicted the changes between one laboratory's films no better than assuming none. In–Zn and In–Ga–Zn oxides read 0.45 to 0.75, and no oxide of Hf or Zr could be checked. Other temperatures are nearly unchecked, and the cold values can be much lower still, as Si₃N₄'s was at 100 K.", "cautions": ["Some of these results are doubtful; see the notes after them."], "at_300_k_w_per_m_k": 0.683, "along_x_y_and_z_at_300_k_w_per_m_k": [0.642, 0.684, 0.722], "by_temperature_w_per_m_k": {"100 K": 0.367, "150 K": 0.487, "200 K": 0.574, "250 K": 0.637, "300 K": 0.683, "400 K": 0.74, "500 K": 0.773, "600 K": 0.793}, "notes_on_the_results": {"cautions": ["In this cell, some interpolated modes away from Γ are imaginary, and are left out."]}}, "dielectric_response": {"method": "Perturbation theory in r²SCAN+rVV10 by our DFT code, on a shifted 2×2×2 mesh, with the ions' part from the harmonic modes at Γ. One soft mode can dominate that part in a cell.", "known_error": "These weren't themselves checked against measurements. In 356 oxide cells both constants were a median 2% above those of a method in VASP, whose static constant erred by about 25% against measured oxides. That one was 1.6 to 1.8 times too high for five of nine films with much La or Zr, and only 0.4 to 0.6 of the four highest measured constants, those of Nb₂O₅, SrTa₂O₆, LaLuO₃ and a bismuth borate.", "electronic_dielectric_constant": 3.83, "static_dielectric_constant": 19.7, "mean_born_charges_e": {"Hf": 4.89, "La": 4.21, "O": -2.3, "Si": 3.39}}, "run_times": ["r²SCAN+rVV10 relaxation, perturbation theory with a field and Allen–Feldman sums in our DFT code (98 atoms): 704 s on 16 vCPUs (AMD EPYC)."]}